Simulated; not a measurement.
{"formula": "GeSi", "space_group": "F-43m", "property": "point defect", "of": {"defect": "Ru on Si's site"}, "method": {"name": "HSE06 supercell at one k-point, with the atoms relaxed from where r²SCAN left them after a search in PBEsol, and corrected for its size, with r²SCAN's changes of energy in a larger supercell of 128 atoms", "program": "VASP 6.6.1, with our DFT code for the band gap and the permittivities, our DFT code for the step to the valence-band top, and pydefect 0.10.1 for the correction", "known_error": "Twelve levels of V to Ni in five semiconductors, none an oxide or halide, lay 0.2 eV too near the valence band on average and up to 0.75; those tests had no larger supercell, no relaxation in the hybrid and no 4d or 5d guest. This method failed a later check on impurities of many sorts, though it would have passed without the cases in Ge. It missed 11 of 52 measured levels, and we allowed at most a fifth. With each missed one put at a band edge, it was off by 17% of the gap on average, and a guess of mid-gap by 24%. That leaves out 54 more, which it hadn't settled or hadn't been run for. Of the 33 in hosts other than Ge it missed 2, and was off by 9%, against that guess's 24%. Any check of this hybrid's levels against measurement, here or in the notes, used r²SCAN's step from the supercell's highest filled level to the valence-band top. None was repeated with the hybrid's own step, which is used here. That step is calculated in our DFT code, and is taken to be the same in VASP."}, "notes": ["Each charge's spin was chosen at a k-point that splits degenerate levels, and in PBEsol unless another came close there, so a higher one may be the true one. Only the nearest neighbours are listed, so longer bonds may be left out."], "caution": "Some of these results are doubtful; see the notes after them.", "values": {"host_band_gap_eV": 1.1, "stable_charges": [0, -1], "further_charges_may_be_stable": true, "transition_levels": [{"charges": "0/-1", "above_valence_band_eV": 0.95, "below_conduction_band_eV": 0.15}], "capture_of_a_carrier": {"charge_before": -1, "captures": "hole", "zero_phonon_line_eV": 0.95, "relaxation_energy_eV": 0.18, "mean_phonon_energy_meV": 27, "huang_rhys_factor": null, "classical_barrier_to_nonradiative_capture_eV": null, "emission_peak_if_radiative_eV": 0.77, "emission_width_at_300_K_eV": 0.24}}, "structure": {"cell": {"a": 5.545}, "sites": [["Ge", "4a", 0, 0, 0], ["Si", "4c", 0.25, 0.25, 0.25]], "relaxed_in": "r²SCAN", "starting_structure": "a calculated one from the Materials Project"}, "ground_state": {"method": "r²SCAN", "program": "our DFT code", "energy_above_hull_meV_per_atom": 13, "magnetic_order": "none"}, "notes_on_the_results": {"notes": ["Charges from 0 to −4 were calculated, in a supercell of 54 atoms whose images lie 11.8 Å apart. There, at one mean-value k-point, away from Γ, VASP relaxed 19 defect structures with PBEsol, and then, with r²SCAN, the best at each charge that the defect held. A relaxation stops, often at its first step in the second functional, once it is predicted to gain under 4 meV more in the first or 8 meV in the second, and that gain is counted. One that runs out of steps may have up to 50 meV left. The size correction (after Kumagai and Oba) uses a static permittivity of 13.0.", "VASP then relaxed the perfect cell and five of the defect's structures in HSE06, on the same lattice. The perfect cell's atoms hardly moved. The valence-band top is the perfect cell's highest level, moved by HSE06's own step from its k-point to the true top, and the gap of 1.1 eV is HSE06's by our DFT code. The step from the perfect cell's highest filled level to the valence-band top is 0.26 eV, by two HSE06 runs in our DFT code on r²SCAN's structures: the perfect supercell at its one k-point, and the crystal's own cell on a k-mesh. Having only one k-point shifts that level, usually downwards through the exact exchange, and counting the step from it cancels that error.", "With r²SCAN, VASP also relaxed the states that are stable or nearly so in a larger supercell, of 128 atoms whose images lie 15.7 Å apart, and corrected them likewise. That changed their energies by +0.01 eV at 0, +0.10 eV at −1 and +0.17 eV at −2. HSE06 wasn't run in that cell, and its energies at those charges are given the same changes.", "As the Fermi level rises through the gap, the defect's charge goes from 0 to −1. (0/−1) lies 0.95 eV above the valence-band top and 0.15 eV below the conduction-band bottom. No positive state was found to be stable in the gap.", "Counting from the valence-band top, the study from r²SCAN's energies, in the same gap, has (0/−1) at 0.96 eV.", "At a charge of −1, with one unpaired electron and 66% of the atoms' spin on one Ru, it has 4 Ge at 2.36 Å, where Si had 4 Ge at 2.40 Å. At a charge of 0, it has 4 Ge at 2.38 Å, where Si had 4 Ge at 2.40 Å.", "The defect's own relaxation in HSE06 gained 0.00 eV at 0, 0.00 eV at −1, 0.01 eV at −2, 0.02 eV at −3 and 0.02 eV at −4.", "At a charge of −1 the defect can capture a hole from the valence-band top, which frees 0.95 eV. The atoms then move, and give 0.18 eV to phonons, so the emission peaks at 0.77 eV. By the forces that set off that motion, the phonons' mean energy is 27 meV. That makes the band 0.16 eV wide at half its height in the cold, and 0.24 eV at 300 K. The classical barrier to capture and the Huang–Rhys factor are too sensitive to the small forces that were left on the initial structure to be given. Any error in HSE06's gap passes into these energies. Stiff modes rule the phonons' mean energy, so a Huang–Rhys factor made from it would be a lower bound. This isn't the light of a transition within Ru's own d or f shells, which wasn't calculated. In our one test, HSE06 put the emission of C in GaN 0.6 eV too low.", "Where Ru has a partly filled d or f shell, its levels are less sure, since its starting structures and spins come from semilocal functionals, and a hybrid too can misplace such a shell. No run was made at a positive charge, since the search stops where PBEsol shows no level of the defect's own for more holes, so such a state isn't ruled out.", "Another form of this crystal is 5 meV per atom lower, so this one may be unstable to a distortion that this supercell can't hold.", "The functionals r²SCAN and HSE06 agree that this defect can turn negative (an acceptor level), and that it is stable at a charge of 0 and −1. A level counts here however deep it is, and needn't dope the crystal. Further charges may be stable in each. The one level that can be compared is (0/−1): r²SCAN and HSE06 put it 87% and 86% of the way up their gaps, and differ by 1% of the gap. These results aren't independent: the hybrid starts from r²SCAN's structures and spins and tries no other charge, and r²SCAN takes HSE06's band edges. The defect wasn't calculated in DD-RSH-CAM.", "The remaining notes are on the crystal's structure and ground state.", "At its size, the gap in r²SCAN is typically 20 to 40% too narrow, by our tests, and can be under half the real one."]}, "run_times": {"this_property": ["Our DFT code, r²SCAN single point (2 atoms, 6×6×6 k-mesh): 2 s on 4 vCPUs (AMD EPYC 9R05).", "Our DFT code, HSE06 single point with band energies (2 atoms, 7×7×7 k-mesh, bands at 3 k-points): 6 s on 16 vCPUs (AMD EPYC).", "Our DFT code, r²SCAN single point with band energies (2 atoms, 432 k-points, bands at 4 k-points): 3 s on 4 vCPUs (Intel Xeon 6975P-C).", "Our DFT code, r²SCAN DFPT Γ-point phonons, permittivity and Born charges with their ground state (2 atoms, 7×7×7 k-mesh, 10×10×10 k-mesh for the density and further k-points of its own for the field's response): 12 s on 4 vCPUs (Intel Xeon 6975P-C).", "pydefect, finite-size charge corrections, 27 runs: 2 to 3 s each on 4 vCPUs, summing to 55 s.", "Our DFT code, HSE06 single point of the perfect supercell for the step to the valence-band top (54 atoms, 1 k-point): 18 s on 16 vCPUs (Intel Xeon).", "Our DFT code, HSE06 single point with band edges for the step to the valence-band top (2 atoms, 576 k-points): 9 s on 16 vCPUs (Intel Xeon).", "Its runs, timed or not, include those on the perfect crystal, and the semilocal search for the defect's structures."]}}